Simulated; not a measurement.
{"formula": "RbCdSbBr6", "space_group": "P312", "property": "Mössbauer parameters", "of": {"nucleus": "121Sb"}, "method": {"name": "r²SCAN+rVV10", "program": "dft", "known_error": "In our tests its isomer shifts missed 16 measured ones by 0.5 mm/s on average, and its quadrupole couplings missed 83 measured ones of various elements, three of them Sb's, by 10% in the median."}, "notes": ["The parameters are for atoms at rest. Velocities are for the γ ray of 37.13 keV. The coupling is eQVzz, for the ground level's tabulated quadrupole moment Q of −543 mb (Stone, IAEA, INDC(NDS)-0833, 2021).", "The isomer shift is against InSb, from the density at the nucleus by a straight line that is fitted to the measured shifts of 16 sites. In our tests that line put InSb itself at +0.47 mm/s, and not at zero. How well it ranks similar crystals hasn't been tested.", "Spin–orbit coupling is left out, which can move the gradients at and beside Sb. In our tests it moved some heavy elements' by next to nothing, and Bi's in Bi₂Se₃ by over half.", "The remaining notes are on the crystal's structure and ground state.", "The gap of a halide in r²SCAN+rVV10 is typically 25 to 35% too narrow, by our tests.", "With spin–orbit coupling a gap in r²SCAN+rVV10 is usually too narrow, so it needn't be nearer the real one than the gap without."], "structure": {"cell": {"a": 7.223, "c": 7.255}, "sites": [["Rb", "1a", 0, 0, 0], ["Cd", "1d", "1/3", "2/3", 0.5], ["Sb", "1f", "2/3", "1/3", 0.5], ["Br", "6l", 0.0042, 0.3768, 0.2754]], "relaxed_in": "r²SCAN+rVV10", "starting_structure": "a calculated one from the Alexandria database"}, "values": {"sites": {"Sb": {"isomer_shift_mm_per_s": -9.91, "quadrupole_coupling_mm_per_s": 0.13, "Vzz_1e21_V_per_m2": -0.3, "asymmetry": 0, "Vzz_axis": "along c"}}}, "ground_state": {"method": "r²SCAN+rVV10", "program": "dft", "energy_above_hull_meV_per_atom": 44, "magnetic_order": "none"}, "notes_on_the_results": {"notes": ["By Löwdin's projections, Sb's valence shell holds 1.98 s and 2.09 p electrons, of which the p orbital along the axis of Vzz holds 0.70 electrons, and the two across it 0.70 each on average. These counts move charge from anions to cations, so they compare only between sites with like neighbours, and to about 0.03 electron. In our tests an imbalance of under 0.2 electron followed the gradient poorly. In a few test crystals an s electron was worth about −19 mm/s of shift, and a p electron +1."]}, "run_times": {"this_property": ["r²SCAN+rVV10 single point with electric field gradients (9 atoms, 5×5×5 k-mesh): 16 s on 4 vCPUs (AMD EPYC).", "r²SCAN+rVV10 single point (9 atoms, 5×5×5 k-mesh): 21 s on 4 vCPUs (AMD EPYC).", "Together these used 2.5 vCPU-minutes."]}}